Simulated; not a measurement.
{"formula": "ScCo2NiB", "space_group": "P4/mmm", "property": "magnetocrystalline anisotropy and orbital moments", "method": {"name": "r²SCAN with spin–orbit coupling, in the projected form, by second variation, summed by tetrahedra, without the spins' canting", "program": "dft", "known_error": "On 20 ferromagnetic metals in our tests, given their measured structures and orders, it had the measured easy direction for 16 and the anisotropy constant within a factor of two for 10, but another order can reverse its sign. r²SCAN has no unique form for spins that can tilt. On 60 random magnets with small cells, in the DFT code but with smearing, older PAW data and coarser k-meshes, the spin–orbit part in its multicollinear form, which we trust less, differed from the projected form's by a median of 21%, and had the other sign for 6."}, "notes": ["In the calculated order, spins are opposed in all of the Co–Co pairs at 2.73 Å and in none at 3.87 Å. The real crystal's pattern can be another.", "The anisotropy is for 0 K, and includes the dipolar energy. We haven't tested the orbital moments against measurements.", "The remaining notes are on the crystal's structure and ground state.", "r²SCAN puts the magnetic metals Cr, Fe and Co too low in energy beside many of their compounds, so one that has been made can seem unstable, most of all where that element is among its competing phases.", "r²SCAN can give a metal moments that are too large, or that the real one lacks, and can choose the wrong order."], "values": {"anisotropy_constant_MJ_per_m3": 0.22, "anisotropy_energy_meV_per_magnetic_atom": 0.04, "easy_axis": "c", "direction_is_clear_of_the_k_point_error": true, "orbital_moments_μB": {"spins along c": {"Co": 0.036}, "spins along a": {"Co": 0.046}}}, "structure": {"cell": {"a": 3.866, "c": 3.881}, "sites": [["Sc", "1a", 0, 0, 0], ["Co", "2e", 0, 0.5, 0.5], ["Ni", "1c", 0.5, 0.5, 0], ["B", "1d", 0.5, 0.5, 0.5]], "relaxed_in": "r²SCAN", "starting_structure": "a calculated one from the Alexandria database"}, "ground_state": {"method": "r²SCAN", "program": "dft", "energy_above_hull_meV_per_atom": 86, "magnetic_order": "antiferromagnetic"}, "notes_on_the_results": {"notes": ["Spin–orbit coupling is added to the collinear state by second variation. In r²SCAN the spin moments within atomic spheres are Co ±1.23 μB.", "The easy axis is c. Spins at right angles to it, along a, cost 0.0395 meV per magnetic atom more, so K = 0.218 MJ/m³, to within about 0.007 from the k-points and how they are summed.", "In meV per magnetic atom, the energy along a less that along c is made of +0.0331 from spin–orbit coupling in second variation with smearing, −0.0004 from removing the smearing and +0.0068 from the dipolar fields between the atoms (without a sample's shape). Half the change in each element's spin–orbit energy is Sc −0.0091, Co +0.0092, Ni +0.0335, B +0.0002. That splits what two elements cause together equally between them, and would add up to the first part if second order were exact.", "Orbital moments are means over a site's atoms, projected on orthogonalised (Löwdin) atomic orbitals, in second variation, and positive where parallel to the atom's spin.", "The dipolar part is summed over the spin density of the run without spin–orbit coupling. It leaves out each atom's field on itself, taking an atom to be all the points that lie nearest to it. With touching spheres as the atoms, it would be +0.0048 meV per magnetic atom, in place of +0.0068.", "In its projected form, r²SCAN sees the spin density only along the direction that is being tested, so a tilt of the spins away from that direction has no exchange field. Symmetry lets the spins cant when they lie along some of these directions. The projected form leaves out the energy of that canting, which can exceed the whole anisotropy, and reverse its sign.", "The finest k-mesh has 5,488 points. The directions' energies are summed on it by tetrahedra, which have no smearing but converge more slowly with the k-mesh. The density, the spin and orbital moments and the elements' shares have a Gaussian smearing of 0.1 eV. The PAW data and the cutoff, of 561 eV, are the defaults of the DFT code."]}, "run_times": {"this_property": ["r²SCAN single point (5 atoms, 686 k-points, spin-polarised): 23 s on 4 vCPUs (Intel Xeon).", "NumPy and SciPy, dipolar sum over the spin density: 3 s on 4 vCPUs (Intel Xeon).", "r²SCAN single point with force-theorem magnetic anisotropy, continued from the converged state (5 atoms, 686 k-points, 5,488-point k-mesh for the non-self-consistent bands, spin-polarised): 3.5 min on 4 vCPUs (Intel Xeon).", "Together these used 16 vCPU-minutes."]}}